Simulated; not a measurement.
{"formula": "Y3AuSn3", "space_group": "C2/m", "property": "Mössbauer parameters", "of": {"nucleus": "197Au"}, "method": {"name": "r²SCAN", "program": "dft", "known_error": "Those of linear gold(I) were 11 to 38% too small, and those of square-planar gold(III) up to 1.9 mm/s off, most of all where the measured one is near zero."}, "notes": ["Spin–orbit coupling is left out, which can move the gradients at and beside Au and Sn. In our tests it moved some heavy elements' by next to nothing, and Bi's in Bi₂Se₃ by over half.", "The line was fitted to shifts from −1.47 to +2.45 mm/s, so one outside that range may be further off."], "values": {"sites": {"Au": {"isomer_shift_mm_per_s": null, "quadrupole_splitting_mm_per_s": 0.8, "Vzz_1e21_V_per_m2": 7.34, "asymmetry": 0.41, "Vzz_axis": "along c"}}}, "structure": {"cell": {"a": 11.285, "b": 4.503, "c": 14.991, "beta": 109.15}, "sites": [["Y", "4i", 0.0215, 0, 0.3778], ["Y", "4i", 0.1008, 0, 0.9249], ["Y", "4i", 0.2319, 0, 0.2294], ["Au", "4i", 0.2705, 0, 0.6202], ["Sn", "4i", 0.36, 0, 0.4584], ["Sn", "4i", 0.3725, 0, 0.9238], ["Sn", "4i", 0.4919, 0, 0.772]], "relaxed_in": "r²SCAN", "starting_structure": "a calculated one from the Alexandria database"}, "ground_state": {"method": "r²SCAN", "program": "dft", "energy_above_hull_meV_per_atom": 66, "magnetic_order": "none"}, "notes_on_the_results": {"notes": ["The parameters are for atoms at rest. Velocities are for the γ ray of 77.3 keV. The splitting has the sign of eQVzz, for the ground level's tabulated quadrupole moment Q of +547 mb (Stone, IAEA, INDC(NDS)-0833, 2021).", "At Au the isomer shift comes out as +3.38 mm/s.", "By Löwdin's projections in the DFT code, Au's d orbitals hold 9.59 electrons, and dxy + dx²−y² − (dxz + dyz)/2 − dz² is −0.02, with z along the axis of Vzz. These counts move charge from anions to cations, so they compare only between sites with like neighbours, and to about 0.03 electron. A positive imbalance makes Vzz more positive, but uneven p orbitals, which aren't counted, often outweigh it.", "The isomer shift is against a source in Pt, from the density at the nucleus by a straight line that is fitted to the measured shifts of 12 sites. It misses those by nearly a fifth of their range, so the shift isn't given as a value."]}, "run_times": {"this_property": ["r²SCAN single point with electric field gradients (14 atoms, 576 k-points): 66 s on 16 vCPUs (Intel Xeon).", "r²SCAN single point with electric field gradients on a coarser k-mesh as a check (14 atoms, 288 k-points): 3.6 min on 4 vCPUs (Intel Xeon).", "r²SCAN single point (14 atoms, 288 k-points): 47 s on 16 vCPUs (Intel Xeon).", "Together these used 45 vCPU-minutes."]}}